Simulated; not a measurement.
{"formula": "MgBr2·2H2O", "space_group": "C2/m", "property": "relaxed structure and formation energy", "method": {"name": "r²SCAN+rVV10", "program": "dft", "known_error": "On molecular and organic crystals with hydrogen in our tests, none with a Hubbard U, it put 14 formation energies 0.1 eV per atom below their measured enthalpies, and made volumes 5% too small, on average. Its competing phases and elements may have used any of our builds. Put on one zero, their energies agreed within 0.13 meV per atom in nine of ten, but about one magnetic run in fifty ended in another state."}, "notes": ["The hull is built from a list of measured and predicted phases of these elements, in the same method. Most of those were relaxed by a learned potential and then loosely by DFT, which in a few left the potential's cell as it was.", "The formation energy leaves out zero-point energy, which matters with so much hydrogen.", "The formation energy is relative to hcp Mg, O₂ molecules, H₂ molecules and solid Br₂.", "Our list of phases has no other structure of this formula, so none was compared.", "The gap in r²SCAN+rVV10 is typically 20 to 30% too narrow, by our tests."], "structure": {"cell": {"a": 7.631, "b": 8.664, "c": 3.847, "beta": 98.45}, "sites": [["Mg", "2a", 0, 0, 0], ["O", "4g", 0, 0.2323, 0], ["H", "8j", 0.0793, 0.2993, 0.154], ["Br", "4i", 0.2496, 0, 0.556]], "relaxed_in": "r²SCAN+rVV10", "before_relaxation": {"source": "a calculated one, made by putting other elements into a structure from the Materials Project or the Crystallography Open Database and relaxing it with the learned potential PET-OMat", "space_group": "C2/m", "cell": {"a": 8.424, "b": 8.838, "c": 3.881, "beta": 105.26}, "sites": [["Mg", "2a", 0, 0, 0], ["O", "4g", 0, 0.2305, 0], ["H", "8j", 0.0883, 0.2973, 0.135], ["Br", "4i", 0.2364, 0, 0.6248]]}}, "values": {"formation_energy_eV_per_atom": -1.341, "energy_above_hull_meV_per_atom": 0, "cohesive_energy_eV_per_atom": 3.54, "band_gap_eV": 5.14, "gap_is_direct": true, "least_direct_gap_eV": 5.14, "density_g_per_cm3": 2.91, "volume_Å3_per_atom": 13.97, "magnetic_order": "none", "dimensions_of_bonding": 1, "is_polar": false, "nearest_neighbours_Å": {"O–H": 0.97, "Mg–O": 2.01, "H–Br": 2.35}, "neighbours": {"Mg": "2 O at 2.01 Å (180° apart) and 4 Br (2 at 2.65 and 2 at 2.74 Å) [MgO₂Br₄ octahedron]", "O": "2 H at 0.97 Å (107° apart) and 1 Mg at 2.01 Å", "H": "1 O at 0.97 Å, facing 1 Br at 2.35 Å (O–H···Br 168°)", "Br": "2 H at 2.35 Å (bonded to other atoms) and 2 Mg at 2.65 and 2.74 Å (Mg–Br–Mg 91°)"}, "shortest_distances_of_other_pairs_Å": {"Mg–Mg": 3.85}, "lowest_mixture_of_other_formulas": [{"formula": "MgBr2·4H2O", "space_group": "P2_1/c", "share_of_atoms": 0.556, "formation_energy_eV_per_atom": -1.259, "structure_is_by_analogy": true}, {"formula": "MgBr2·H2O", "space_group": "Pnma", "share_of_atoms": 0.444, "formation_energy_eV_per_atom": -1.439, "structure_is_by_analogy": true}], "energy_above_that_mixture_meV_per_atom": -2}, "notes_on_the_results": {"notes": ["DFT reaches this structure both by itself and after a learned potential has taken the relaxation's first steps. No distortion of lower symmetry was looked for, except any that an order of spins or orbitals brings, so the crystal may be unstable against one.", "Through its 2 O and 4 Br, Mg shares edges with 2 Mg.", "The strongest bonds, judged by their lengths, form chains, and the shortest contact between those is H–Br at 2.35 Å. Between atoms other than H it is O–Br at 3.31 Å.", "No moments survive from a start with parallel spins.", "The band gap is direct, at Γ."]}, "run_times": {"relaxation_and_ground_state": ["r²SCAN+rVV10 single point, 2 runs (9 atoms, spin-polarised): 5 s (75 k-points) and 6 s (72 k-points) on 4 vCPUs (AMD EPYC).", "r²SCAN+rVV10 relaxation, 3 runs (9 atoms): from 11 s (45 k-points, 7 steps) to 12 s (72 k-points, 8 steps) on 4 vCPUs (AMD EPYC), summing to 34 s.", "r²SCAN+rVV10 relaxation (9 atoms, 336 k-points, 2 steps): 7 s on 16 vCPUs (AMD EPYC).", "r²SCAN+rVV10 single point with band energies (9 atoms, 72 k-points, bands at 132 k-points): 5 s on 16 vCPUs (AMD EPYC).", "r²SCAN+rVV10 single point with band energies (9 atoms, 72 k-points, bands at 5 k-points): 6 s on 4 vCPUs (AMD EPYC).", "Together these used 6.6 vCPU-minutes."]}}